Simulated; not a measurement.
{"formula": "Ca2SiS4", "space_group": "P2_1", "property": "band gap under pressure", "method": {"name": "r²SCAN, from cells of slightly less and more volume with the shape and atoms relaxed, at 0 K", "program": "dft", "known_error": "In our tests of r²SCAN on nine mostly stiff crystals without moments, the gap's dE/d ln V was on average 1.0 eV from the measured one and its dE/dP 7 meV per GPa, though a soft crystal's error per GPa can be many times that."}, "notes": ["The remaining notes are on the crystal's structure and ground state.", "The gap in r²SCAN is typically 20 to 30% too narrow, by our tests."], "caution": "Some of these results are doubtful; see the notes after them.", "values": {"gap_slope_with_pressure_meV_per_GPa": null, "gap_slope_with_log_volume_eV": null, "least_direct_gap_slope_with_log_volume_eV": 1.5, "hydrostatic_bulk_modulus_GPa": 43.0}, "structure": {"cell": {"a": 6.425, "b": 6.667, "c": 7.676, "beta": 107.52}, "sites": [["Ca", "2a", 0.2179, 0, 0.0505], ["Ca", "2a", 0.2568, 0.0138, 0.5641], ["Si", "2a", 0.2361, 0.4623, 0.8053], ["S", "2a", 0.0077, 0.7348, 0.2619], ["S", "2a", 0.0387, 0.7247, 0.752], ["S", "2a", 0.4153, 0.4205, 0.0821], ["S", "2a", 0.4322, 0.4281, 0.629]], "relaxed_in": "r²SCAN", "starting_structure": "a calculated one from the Open Quantum Materials Database"}, "ground_state": {"method": "r²SCAN", "program": "dft", "energy_above_hull_meV_per_atom": 39, "band_gap_eV": 3.28, "magnetic_order": "none"}, "notes_on_the_results": {"notes": ["With 2% less and more volume (steps of 0.02 in ln V), and the shape and atoms relaxed, the pressure changes by +0.90 and −0.82 GPa, which is a bulk modulus of 43.0 GPa. Each 1% of volume changes a by 0.29%, b by 0.38% and c by 0.31%, and the angles too.", "The r²SCAN gap changes by −53 meV when squeezed and by +43 meV when stretched. Those make no single slope. The squeezed side alone gives a dE/d ln V of 2.63 eV and the stretched side 2.14, and neither counts as a result.", "The least direct gap changes by −32 meV when squeezed and by +28 meV when stretched, so its dE/d ln V is 1.50 eV and its dE/dP is −34.9 meV per GPa.", "The remaining notes are on the crystal's structure and ground state.", "The crystal lies 39 meV per atom above another structure of this formula, one from the Materials Project in space group Pnma."]}, "run_times": {"this_property": ["r²SCAN relaxation in a fixed cell, 7 runs (14 atoms, 120 k-points): from 8 s (3 steps) to 36 s (5 steps) on 16 vCPUs, summing to 2.6 min.", "r²SCAN single point with band energies, 3 runs (14 atoms, 30 k-points, bands at 51 k-points): 10 to 12 s each on 16 vCPUs, summing to 33 s.", "Together these used 51 vCPU-minutes."]}}